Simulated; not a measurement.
{"material": "amorphous Si₆₇La₂₇Ba₆ oxide", "family": "optical oxide films and glasses", "design": {"base": "Si", "second": "La", "second_percent": 27, "third": "Ba", "third_percent": 6, "fourth": null, "fourth_percent": 0}, "nominal_atomic_percent": {"Ba": 2.14, "La": 9.63, "O": 64.35, "Si": 23.89}, "method": "One cell of this glass, which learned potentials quenched from the melt and DFT then relaxed. One cell's values scatter about the glass's. Springs kept the hot anions from pairing. So fast a quench leaves more disorder than a real glass has, and the composition may really crystallise or unmix. VASP then calculated the cells in r²SCAN+rVV10 at one k-point, without spin. A cell counts as relaxed if no force is over 0.15 eV/Å. A learned potential proposes how the ions follow a strain or a field, and directions in which it slides are pinned. That can leave one cell's modulus a fifth too high. The moduli are Voigt's averages, an upper bound. Neighbours are counted within 1.32 times the cation's usual distance to its three nearest anions, and their means are over the cations. The mean bond length averages each kind of bond's median. The formation energy is from the elements' crystals and molecules, whose runs had their own cutoff and k-meshes, with no correction. The electrons' responses are plain r²SCAN's. The spectrum is of independent electrons on a finer mesh, with the empty bands raised by HSE06's shift. Tauc's line is fitted where α is 30,000 to 200,000 per cm, and no gap is given where it ends well below the cells' lowest transitions. The index is at 633 nm, from ε∞ in a finite field, with that spectrum's dispersion.", "check_against_measurements": {"summary": "Against measurements on dense films and bulk glasses of oxides and oxynitrides, this method's mean error, and its root-mean-square error in a change, were: density 1% low and 5% (45 cases); Young's modulus 18% low and 21% (29 cases); index 1% high and 3% (34 cases); dielectric constant κ 3% low and 37% (76 cases); Tauc gap 13% low and 23% (31 cases, and 1 with no value). Over amorphous materials of all sorts, they were 1% high and 2% for 50 bond lengths, and 1% high and 13% for 53 coordination numbers. No formation energy or thermal conductivity was compared.", "properties": {"density": {"bar": "met", "least_change_taken_as_resolved": "12%"}, "Young's modulus": {"bar": "missed, with an error in a change of 21% (23% among films), against a bar of 11% and 64% for predicting no change", "least_change_taken_as_resolved": "26%"}, "refractive index": {"bar": "missed, with an error in a change of 4.1% among films, against a bar of 3.5% and 19% for predicting no change", "least_change_taken_as_resolved": "7%"}, "dielectric constant κ": {"bar": "missed, with an error in a change of 37% (45% among films), against a bar of 15% and 90% for predicting no change", "least_change_taken_as_resolved": "57%"}, "Tauc gap": {"bar": "missed, with an error in a change of 23%, against a bar of 9% and 39% for predicting no change", "least_change_taken_as_resolved": "26%"}, "mean bond length": {"bar": "missed, with an error in a change of 2.7% among films, against a bar of 2% and 22% for predicting no change", "least_change_taken_as_resolved": "4%"}, "mean coordination number": {"bar": "missed, with an error in a change of 13% (15% among films), against a bar of 10% and 69% for predicting no change", "least_change_taken_as_resolved": "17%"}}}, "atoms_in_the_cell": {"Ba": 2, "La": 10, "O": 65, "Si": 24}, "density_g_per_cm3": 4.005, "youngs_modulus_gpa": 89.022, "mean_coordination": 5.278, "mean_bond_length_angstrom": 2.102, "formation_energy_ev_per_atom": -3.254, "bulk_modulus_gpa": 70.619, "shear_modulus_gpa": 34.507, "failures": [], "structure_from_the_learned_potential": {"cubic_cell_side_angstrom": 11.346, "positions_angstrom": {"Ba": [[3.093, 0.825, 5.684], [10.24, 7.854, 1.161]], "La": [[7.184, 1.821, 2.77], [0.333, 2.848, 10.497], [4.391, 4.196, 3.994], [5.787, 5.243, 9.749], [1.755, 10.543, 0.329], [10.763, 6.592, 4.408], [10.028, 1.002, 5.902], [3.949, 8.587, 9.384], [7.855, 4.1, 6.041], [2.4, 5.648, 6.997]], "O": [[4.502, 6.975, 7.473], [8.418, 5.868, 4.456], [9.293, 11.289, 8.226], [2.483, 2.308, 1.227], [2.544, 10.6, 9.33], [6.482, 9.121, 3.119], [9.63, 4.889, 10.944], [8.24, 10.863, 2.228], [6.862, 4.04, 3.528], [1.459, 8.22, 11.103], [3.97, 4.078, 0.12], [9.14, 8.601, 3.521], [8.213, 9.049, 0.295], [1.136, 9.896, 4.605], [7.64, 1.671, 5.789], [9.672, 2.271, 9.564], [4.124, 10.064, 0.146], [10.689, 4.868, 2.884], [2.979, 5.972, 4.56], [10.673, 0.267, 3.933], [6.097, 6.494, 3.101], [5.605, 8.005, 5.273], [6.169, 11.124, 6.936], [1.728, 0.388, 2.845], [2.072, 7.022, 8.846], [5.765, 5.414, 5.668], [8.177, 5.626, 1.749], [7.837, 10.644, 4.816], [3.957, 7.992, 3.156], [9.738, 5.164, 8.141], [0.177, 9.871, 2.012], [0.03, 9.868, 8.954], [10.96, 6.761, 9.91], [9.965, 3.094, 6.765], [1.714, 5.561, 11.084], [1.923, 9.749, 7.065], [6.262, 8.178, 9.335], [10.612, 9.726, 6.524], [4.441, 1.414, 11.12], [0.171, 2.482, 2.251], [6.29, 3.819, 7.804], [8.889, 8.717, 8.335], [2.428, 2.693, 3.878], [0.771, 4.007, 8.381], [3.999, 3.321, 6.164], [6.455, 11.312, 0.567], [9.354, 2.696, 3.962], [0.846, 7.606, 6.01], [9.114, 3.171, 1.473], [0.713, 0.841, 10.706], [8.778, 0.185, 10.908], [3.911, 4.266, 8.599], [7.081, 4.047, 11.261], [7.177, 6.969, 7.231], [5.398, 10.941, 9.452], [3.208, 5.732, 2.006], [5.628, 0.771, 4.432], [0.158, 5.076, 6.1], [4.17, 6.575, 10.911], [7.273, 1.295, 8.953], [4.782, 1.694, 7.981], [1.231, 7.282, 2.98], [5.017, 2.606, 2.091], [0.9, 0.71, 7.479], [8.235, 6.58, 9.618]], "Si": [[1.332, 10.745, 8.303], [7.942, 10.553, 0.584], [5.515, 7.933, 3.647], [8.795, 0.972, 9.48], [5.714, 6.837, 6.412], [10.02, 9.831, 8.074], [0.465, 10.705, 3.325], [1.684, 2.031, 2.642], [3.235, 5.554, 0.382], [10.913, 4.25, 7.351], [6.747, 0.346, 5.501], [2.735, 6.85, 3.202], [5.08, 11.248, 11.048], [8.001, 9.696, 3.439], [4.049, 2.587, 0.824], [8.432, 4.424, 0.645], [9.675, 5.83, 9.603], [0.807, 9.178, 6.028], [4.749, 3.315, 7.606], [5.955, 0.625, 8.328], [7.604, 7.756, 8.622], [10.218, 3.357, 2.777], [1.236, 6.922, 10.205], [7.437, 5.555, 3.228]]}}, "structure_relaxed_by_dft": {"cubic_cell_side_angstrom": 11.188, "positions_angstrom": {"Ba": [[3.07, 0.59, 5.65], [10.123, 7.594, 1.166]], "La": [[7.051, 1.72, 2.711], [0.275, 3.031, 10.558], [4.286, 4.115, 3.915], [5.63, 5.323, 9.544], [1.791, 10.333, 0.382], [10.607, 6.523, 4.417], [9.942, 0.921, 5.815], [3.755, 8.61, 8.884], [7.752, 4.002, 5.957], [2.343, 5.496, 6.87]], "O": [[4.468, 6.756, 7.358], [8.285, 5.785, 4.373], [9.242, 0.013, 8.127], [2.387, 2.183, 1.122], [2.549, 10.599, 9.209], [6.44, 9.002, 3.035], [9.487, 4.867, 10.768], [8.226, 10.68, 2.212], [6.74, 3.947, 3.406], [1.433, 8.122, 10.959], [3.854, 4.037, 0.12], [9.096, 8.416, 3.507], [8.113, 8.852, 0.281], [1.174, 9.703, 4.579], [7.516, 1.617, 5.693], [9.546, 2.336, 9.597], [4.053, 9.94, 0.249], [10.568, 4.829, 2.754], [2.949, 5.946, 4.513], [10.525, 0.218, 3.827], [5.944, 6.409, 3.008], [5.497, 7.931, 5.179], [6.125, 10.877, 6.874], [1.735, 0.318, 2.791], [2.009, 6.921, 8.67], [5.728, 5.317, 5.503], [8.028, 5.575, 1.681], [7.809, 10.419, 4.804], [3.855, 7.985, 3.071], [9.507, 5.148, 7.956], [0.188, 9.676, 1.951], [0.058, 9.878, 9.057], [10.759, 6.753, 9.703], [9.763, 2.933, 6.833], [1.589, 5.483, 10.94], [2.398, 9.426, 6.849], [6.104, 8.152, 9.1], [10.699, 9.568, 6.574], [4.425, 1.41, 10.894], [0.122, 2.394, 2.126], [6.158, 3.79, 7.694], [8.809, 8.652, 8.233], [2.306, 2.669, 3.816], [0.639, 4.014, 8.45], [3.891, 3.269, 6.074], [6.414, 11.16, 0.6], [9.249, 2.689, 3.944], [0.879, 7.411, 6.012], [8.951, 3.122, 1.417], [0.798, 0.914, 10.108], [8.739, 0.156, 10.773], [3.766, 4.151, 8.525], [6.915, 4.011, 11.02], [7.123, 6.908, 7.071], [5.366, 10.737, 9.348], [3.12, 5.681, 1.983], [5.552, 0.619, 4.34], [0.129, 4.843, 6.008], [4.019, 6.553, 10.717], [7.193, 1.306, 8.857], [4.706, 1.614, 7.852], [1.161, 7.231, 2.948], [4.875, 2.501, 2.072], [0.887, 0.726, 7.337], [8.049, 6.551, 9.495]], "Si": [[1.123, 0.018, 8.758], [7.89, 10.363, 0.586], [5.412, 7.866, 3.552], [8.714, 1.012, 9.384], [5.663, 6.724, 6.268], [9.995, 9.731, 8.05], [0.484, 10.463, 3.301], [1.631, 1.953, 2.584], [3.142, 5.516, 0.364], [10.696, 4.136, 7.315], [6.672, 0.261, 5.433], [2.671, 6.813, 3.16], [5.033, 11.071, 10.921], [7.964, 9.519, 3.408], [3.966, 2.536, 0.764], [8.251, 4.367, 0.584], [9.48, 5.81, 9.422], [1.07, 8.995, 6.078], [4.633, 3.237, 7.519], [5.902, 0.588, 8.23], [7.482, 7.736, 8.464], [10.057, 3.326, 2.715], [1.189, 6.854, 10.026], [7.287, 5.477, 3.156]]}}, "run_times": ["melt and quench on the learned potential PET-MAD-S 1.6 (with VASP's single points, to correct its pressure), 6 runs (98 to 104 atoms): 7,588 to 11,024 s each on 4 vCPUs (AMD EPYC).", "r²SCAN+rVV10 relaxation in VASP, 6 runs (98 to 104 atoms): 388 to 2,863 s each on 16 vCPUs (AMD EPYC).", "r²SCAN response to a field in VASP, 4 runs (101 to 104 atoms): 1,734 to 2,878 s each on 16 vCPUs (AMD EPYC).", "r²SCAN response to a field in VASP (again, by damped steps, as the Born charges had missed their sum rule) (101 atoms): 2,984 s on 16 vCPUs (AMD EPYC).", "r²SCAN+rVV10 force constants in VASP, 4 runs (101 to 104 atoms): 960 to 1,885 s each on 16 vCPUs (AMD EPYC).", "r²SCAN+rVV10 elastic constants in VASP, 6 runs (98 to 104 atoms): 964 to 1,851 s each on 16 vCPUs (AMD EPYC, Intel Xeon).", "HSE06 levels in VASP, 4 runs (101 to 104 atoms): 243 to 637 s each on 16 vCPUs (AMD EPYC).", "r²SCAN optical spectrum in VASP, 4 runs (101 to 104 atoms): 883 to 1,137 s each on 16 vCPUs (AMD EPYC)."]}